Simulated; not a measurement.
{"formula": "Ti5VRh6", "space_group": "Immm", "property": "electric field gradients and quadrupole couplings", "method": {"name": "r²SCAN", "program": "dft", "known_error": "In our tests on 74 crystals, none a known magnet or with a U, 83 quadrupole couplings lay typically 10% from the measured ones, but small ones can be far off, and in four salts with nearly degenerate d orbitals Fe's Mössbauer splittings were mostly 1.6 to 3 times too large."}, "notes": ["The gradients are for atoms at rest. Vzz is the tensor's principal value of largest size. A coupling is the size of eQVzz/h, for the isotope's tabulated quadrupole moment Q (Stone, IAEA, INDC(NDS)-0833, 2021). A site's number counts its element's sites in the structure's order.", "The gradients are those of the magnetic state, whose order, uneven filling of the orbitals or slight distortion can give a site a gradient or an asymmetry that the structure's symmetry forbids. Where it makes a site's atoms differ, the largest is given. An NQR line leaves out the hyperfine field of that order, which would split it.", "The remaining notes are on the crystal's structure and ground state.", "r²SCAN can give a metal moments that are too large, or that the real one lacks, and can choose the wrong order."], "caution": "Some of these results are doubtful; see the notes after them.", "values": {"sites": {"Ti1": {"Vzz_1e21_V_per_m2": -1.77, "asymmetry": 0.69, "isotope": "49Ti", "quadrupole_coupling_size_MHz": 10.6, "highest_NQR_line_MHz": 2.16}, "Ti2": {"Vzz_1e21_V_per_m2": 2.14, "asymmetry": 0.16, "isotope": "49Ti", "quadrupole_coupling_size_MHz": 12.8, "highest_NQR_line_MHz": 2.73}, "Ti3": {"Vzz_1e21_V_per_m2": 0.56, "asymmetry": 0.79, "isotope": "49Ti", "quadrupole_coupling_size_MHz": 3.36, "highest_NQR_line_MHz": 0.671}, "V": {"Vzz_1e21_V_per_m2": -2.9, "asymmetry": 0.06, "Vzz_axis": "along b", "isotope": "51V", "quadrupole_coupling_size_MHz": 3.65, "highest_NQR_line_MHz": 0.782}, "Rh1": {"Vzz_1e21_V_per_m2": -4.16, "asymmetry": 0.52}, "Rh2": {"Vzz_1e21_V_per_m2": 5.48, "asymmetry": 0.76}}}, "structure": {"cell": {"a": 4.184, "b": 6.865, "c": 12.188}, "sites": [["Ti", "2a", 0, 0, 0], ["Ti", "4i", 0, 0, 0.3581], ["Ti", "4j", 0.5, 0, 0.1839], ["V", "2d", 0.5, 0, 0.5], ["Rh", "4h", 0, 0.2834, 0.5], ["Rh", "8l", 0, 0.2299, 0.1671]], "relaxed_in": "r²SCAN", "starting_structure": "a calculated one from the Alexandria database"}, "ground_state": {"method": "r²SCAN", "program": "dft", "energy_above_hull_meV_per_atom": 0, "magnetic_order": "antiferromagnetic"}, "notes_on_the_results": {"notes": ["By Löwdin's projections, V's d orbitals hold 3.83 electrons, and dxy + dx²−y² − (dxz + dyz)/2 − dz² is −0.06, with z along the axis of Vzz. These counts move charge from anions to cations, so they compare only between sites with like neighbours, and to about 0.03 electron. A positive imbalance makes Vzz more positive, but uneven p orbitals, which aren't counted, often outweigh it.", "At Ti1, Ti2, Ti3, Rh1 and Rh2, a coarser mesh of k-points may change the gradient by up to a quarter, or by 0.04 × 10²¹ V/m² where it is small."]}, "run_times": {"this_property": ["r²SCAN single point with electric field gradients, 2 runs (24 atoms, spin-polarised): 98 s (240 k-points) and 2.5 min (540 k-points) on 16 vCPUs (AMD EPYC).", "r²SCAN single point (24 atoms, 240 k-points, spin-polarised): 1.8 min on 16 vCPUs (AMD EPYC).", "Together these used 94 vCPU-minutes."]}}